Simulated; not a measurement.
{"material": "amorphous As₂₂Ge₁₆Si₉Se₃₂.₉S₂₀.₁", "family": "chalcogenide glasses", "design": {"Ge": 16, "As": 22, "Sb": 0, "Si": 9, "Ga": 0, "chalcogens": {"Se": 62, "S": 38}}, "nominal_atomic_percent": {"As": 22, "Ge": 16, "Si": 9, "Se": 32.86, "S": 20.14}, "method": "A learned potential (a NEP fitted to r²SCAN-D3) cooled 16 melts of about 400 atoms from 1400 K at 0.5 K/ps in LAMMPS. The melts were cooled under 0.1 GPa, which was then released. The densities and neighbours are the potential's, at 300 K, over the 16 that stayed amorphous. The mean coordination counts an atom's neighbours, which lie within 1.18 times the sum of the covalent radii. The neighbours are counted in the same way. The rest are means over small cells, which the potential quenched faster. r²SCAN-D3 in the DFT code relaxed the atoms without spin, in a cell whose volume the potential had set, and HSE06 was run on the result. A gap lies between a cell's highest filled and lowest empty levels at Γ. The gap without tail states leaves about four orbitals per hundred atoms out of each band. The formation energy is from the elements' crystals, with no correction. The quench is many orders of magnitude faster than any real melt's, and the glass has no hydrogen or pores, so a deposited film may be denser or lighter. This composition may crystallise or unmix when it is really melted. In tests r²SCAN-D3 lowered the potential's resting cells by 20 to 75 meV/atom, so the potential's structures are approximate.", "check_against_measurements": {"summary": "This method's density was compared with 44 bulk chalcogenide glasses. It was 5% low on average and 12% low at worst, and a change between any two was off by 4.4% (root mean square). Between like glasses of one series it did no better than keeping the volume of an atom constant. The error follows the composition, for a reason that is unchecked. Ge–As–Se glasses with at most 25% Ge and at least 60% Se were 6 to 10% too light and GeS₂ 12%, while selenides with 33 to 40% Ge were within 2%, glasses with Ga within about 3%, and tellurides 0 to 5% too light. The number density is the same quantity over the known mean mass, so it has the same errors. No deposited film was compared, and nor was any gap, formation energy or coordination number.", "properties": {"density": {"bar": "met", "least_change_taken_as_resolved": "13%"}, "number density": {"bar": "met", "least_change_taken_as_resolved": "13%"}}}, "density_g_per_cm3": {"mean": 3.581, "standard_error": 0.012}, "atoms_per_nm3": {"mean": 34.208, "standard_error": 0.116}, "mean_coordination": {"mean": 2.721, "standard_error": 0.004}, "formation_energy_ev_per_atom": {"mean": -0.205, "standard_error": 0.006}, "r2scan_gap_ev": {"mean": 0.737, "standard_error": 0.148}, "r2scan_gap_without_tail_states_ev": {"mean": 1.722, "standard_error": 0.065}, "hse06_gap_ev": {"mean": 1.077, "standard_error": 0.196}, "hse06_gap_without_tail_states_ev": {"mean": 2.214, "standard_error": 0.066}, "each_glass_density_g_per_cm3": [3.518, 3.506, 3.641, 3.623, 3.613, 3.627, 3.522, 3.632, 3.565, 3.578, 3.582, 3.607, 3.571, 3.507, 3.65, 3.551], "neighbours": {"As": {"As": {"number": 1.509, "distance_angstrom": 2.51}, "Ge": {"number": 0.435, "distance_angstrom": 2.488}, "Si": {"number": 0.016, "distance_angstrom": 2.412}, "S": {"number": 0.2, "distance_angstrom": 2.286}, "Se": {"number": 0.859, "distance_angstrom": 2.432}}, "Ge": {"As": {"number": 0.598, "distance_angstrom": 2.488}, "Ge": {"number": 0.15, "distance_angstrom": 2.538}, "Si": {"number": 0.005, "distance_angstrom": 2.712}, "S": {"number": 0.956, "distance_angstrom": 2.276}, "Se": {"number": 2.121, "distance_angstrom": 2.41}}, "Si": {"As": {"number": 0.038, "distance_angstrom": 2.412}, "Ge": {"number": 0.009, "distance_angstrom": 2.712}, "Si": {"number": 0.007, "distance_angstrom": 2.579}, "S": {"number": 2.318, "distance_angstrom": 2.142}, "Se": {"number": 1.644, "distance_angstrom": 2.29}}, "S": {"As": {"number": 0.219, "distance_angstrom": 2.286}, "Ge": {"number": 0.76, "distance_angstrom": 2.276}, "Si": {"number": 1.036, "distance_angstrom": 2.142}, "Se": {"number": 0.001, "distance_angstrom": 2.227}}, "Se": {"As": {"number": 0.575, "distance_angstrom": 2.432}, "Ge": {"number": 1.033, "distance_angstrom": 2.41}, "Si": {"number": 0.45, "distance_angstrom": 2.29}, "S": {"number": 0.0, "distance_angstrom": 2.227}, "Se": {"number": 0.001, "distance_angstrom": 2.35}}}, "small_cells": {"asked": 6, "relaxed": 6, "with_hse06": 6, "whose_relaxation_ended_early": 0, "with_crystalline_order": 0}, "run_times": ["a learned potential's quench at 0.5 K/ps in LAMMPS, 4 melts to a run, 4 runs (399 to 401 atoms): 6,306 to 7,694 s each on 4 vCPUs (AMD EPYC).", "a learned potential's quench of 6 small cells in LAMMPS (80 atoms): 224 s on 4 vCPUs (AMD EPYC).", "r²SCAN-D3 relaxation, 6 runs (80 to 83 atoms): 148 to 320 s each on 16 vCPUs (AMD EPYC).", "r²SCAN-D3 single point, 6 runs (80 to 83 atoms): 9 to 17 s each on 16 vCPUs (AMD EPYC).", "HSE06 single point, 6 runs (80 to 83 atoms): 26 to 49 s each on 16 vCPUs (AMD EPYC)."]}